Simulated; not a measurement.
{"formula": "CaCu4Ge", "space_group": "F-43m", "property": "Bader charges", "method": {"name": "r²SCAN, with Bader's analysis of the density", "program": "our DFT code", "known_error": "In our tests on over 100 crystals, our DFT code's and VASP's mean charges of an element differed by 0.01 e in the median, and by about 0.3 e at most, in perchlorates, where our DFT code's match a calculation with all the electrons."}, "notes": ["A Bader charge is not an oxidation state: in a salt it's usually smaller, and in an alloy it also counts how the atoms share the space.", "Our own script averages the atoms' charges, and gives any maximum of the density on a bond between two like atoms of a non-metal or metalloid to those atoms.", "The remaining notes are on the crystal's structure and ground state.", "In an intermetallic compound, boride, carbide or silicide of a transition metal, the gap in r²SCAN can be too wide as well as too narrow."], "structure": {"cell": {"a": 7.059}, "sites": [["Ca", "4a", 0, 0, 0], ["Cu", "16e", 0.6248, 0.6248, 0.6248], ["Ge", "4c", 0.25, 0.25, 0.25]], "relaxed_in": "r²SCAN", "starting_structure": "a calculated one from the Alexandria database"}, "values": {"mean_charges_e": {"Ca": 1.32, "Cu": -0.2, "Ge": -0.51}, "mean_basin_volumes_Å3": {"Ca": 11.8, "Cu": 13.8, "Ge": 20.9}}, "ground_state": {"method": "r²SCAN", "program": "our DFT code", "energy_above_hull_meV_per_atom": 135, "magnetic_order": "none"}, "run_times": {"this_property": ["Our DFT code, r²SCAN single point with Bader charges (6 atoms, 432 k-points): 13 s on 4 vCPUs (Intel Xeon)."]}}